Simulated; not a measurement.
{"material": "amorphous Hf₀.₆Ge₀.₄O₂ on GaN", "family": "amorphous insulators on GaN and silicon carbide", "design": {"channel": "GaN", "host": "Hf", "guest": "Ge", "share": 0.4, "nitrogen": 0}, "what": "one cell of amorphous Hf₀.₆Ge₀.₄O₂", "formula": "Hf21Ge14O70", "method": "Quenched from the melt with the learned potential PET-MAD, which also gave the vibrations, and relaxed with its cell in r²SCAN (our DFT code). The gap with vibrations is from one snapshot, so its difference from the gap at rest is noisy. A gap is at Γ. It passes over one filled level for every 20 anions, and up to as many empty ones that are spread over fewer than ten atoms. The optical permittivity is from r²SCAN in VASP.", "check_against_measurements": {"summary": "Barriers for holes were compared with 18 photoemission values from three groups, mostly of simple oxides on GaN. A change of insulator within one group's values was 0.63 eV off, against 1.03 eV for predicting no change, but among the metal oxides alone it was hardly better than predicting no change. Barriers for electrons failed the same check (1.6 eV off, no better than no change), and oxynitrides, the interface's own dipole and the other properties are unchecked.", "properties": {"barrier for holes": {"bar": "missed, with an error in a change of 0.63 eV, where 0.5 was allowed and predicting no change gives 1.03", "least_change_taken_as_resolved": "0.65 eV"}}, "failed": {"barrier for electrons": "an error in a change of 1.63 eV, against a bar of 0.50 and 1.60 for predicting no change"}}, "known_limit": "Against 12 measured cases on GaN and SiC, ten of this method's conduction edges were within about 0.8 eV, as often high as low. MgO's was about 3 eV too low, and that of an oxide of Al and Ti 1.5 eV too high. So a change in the barrier for electrons between insulators was no better than predicting none.", "caveats": ["By our own rule, a cell is partly crystallised if its cations' strongest Bragg peak is over half a perfect crystal's. Glassy ones have 0.15 to 0.4 of it, and some lie between.", "The hybrid's gaps of these glasses can miss those of real films by about 2 eV either way. Silica's is 9.9 eV against a measured 8.9 (Afanas'ev and Stesmans, 2000), and MgO's barriers on GaN are 2.3 eV for holes and 0.1 for electrons, against a measured 1.2 and 2.8 (Supardan and colleagues, 2019)."], "quench_ps": 14.1, "partly_crystallised": false, "density_g_cm3": 6.575, "optical_permittivity_zz": 3.388, "gap_ev": {"r2scan": 4.219, "hse06": 5.361, "dielectric_dependent_pbe0": 6.574, "dielectric_dependent_pbe0_with_vibrations": 6.409}, "cations": {"Ge": {"anions_around": 4.286, "median_bond_angstrom": 1.768}, "Hf": {"anions_around": 6.143, "median_bond_angstrom": 2.112}}, "largest_force_left_ev_angstrom": 0.032, "structure_from_learned_potential": {"lattice_angstrom": [[11.422, 0.0, 0.0], [0.0, 11.422, 0.0], [0.0, 0.0, 11.422]], "sites_fractional": [["O", 0.5878, 0.2364, 0.4156], ["Ge", 0.3036, 0.4248, 0.1513], ["Hf", 0.1967, 0.1515, 0.1877], ["O", 0.422, 0.3355, 0.1718], ["Ge", 0.2022, 0.4447, 0.6009], ["Ge", 0.6364, 0.2054, 0.7904], ["O", 0.8851, 0.0207, 0.9951], ["O", 0.4171, 0.5615, 0.8025], ["O", 0.0916, 0.7268, 0.1989], ["O", 0.504, 0.0908, 0.1144], ["O", 0.6847, 0.8975, 0.396], ["O", 0.6019, 0.7928, 0.7004], ["O", 0.5123, 0.0408, 0.3546], ["Hf", 0.747, 0.3108, 0.3942], ["O", 0.102, 0.3221, 0.6139], ["Hf", 0.4549, 0.424, 0.8992], ["Ge", 0.0168, 0.9803, 0.8903], ["Hf", 0.0303, 0.7037, 0.0348], ["Ge", 0.6392, 0.8423, 0.2579], ["Ge", 0.1423, 0.1615, 0.5463], ["O", 0.3558, 0.4051, 0.6214], ["O", 0.1794, 0.7477, 0.4068], ["O", 0.2399, 0.1478, 0.0227], ["O", 0.377, 0.8636, 0.792], ["O", 0.5646, 0.9031, 0.9557], ["Ge", 0.9222, 0.6402, 0.7244], ["Hf", 0.7093, 0.3818, 0.0748], ["O", 0.9308, 0.9626, 0.7609], ["O", 0.4722, 0.0748, 0.5807], ["Hf", 0.3564, 0.0427, 0.4489], ["O", 0.7053, 0.9402, 0.1546], ["O", 0.6798, 0.1862, 0.6337], ["O", 0.697, 0.2676, 0.927], ["O", 0.7445, 0.6862, 0.5253], ["O", 0.0542, 0.5235, 0.0528], ["Hf", 0.8756, 0.1963, 0.9206], ["O", 0.3069, 0.4693, 0.0016], ["Hf", 0.5316, 0.9219, 0.7917], ["Hf", 0.1491, 0.5922, 0.3217], ["O", 0.3358, 0.9151, 0.0396], ["O", 0.0754, 0.8775, 0.9926], ["O", 0.3768, 0.8694, 0.4702], ["O", 0.5361, 0.3267, 0.7623], ["Hf", 0.2517, 0.8463, 0.9092], ["Hf", 0.8436, 0.1078, 0.6566], ["O", 0.1728, 0.5023, 0.4673], ["O", 0.6884, 0.6998, 0.2534], ["O", 0.4981, 0.8497, 0.2011], ["O", 0.3317, 0.1567, 0.3036], ["Hf", 0.1568, 0.5136, 0.8997], ["O", 0.2927, 0.2047, 0.5373], ["O", 0.5145, 0.1048, 0.7977], ["O", 0.1456, 0.942, 0.8016], ["O", 0.0235, 0.187, 0.1655], ["O", 0.001, 0.6327, 0.8559], ["Hf", 0.9912, 0.3836, 0.1625], ["O", 0.0452, 0.1339, 0.899], ["Ge", 0.9482, 0.3604, 0.6426], ["Hf", 0.6318, 0.0685, 0.4809], ["O", 0.9962, 0.515, 0.2888], ["O", 0.5783, 0.467, 0.0068], ["O", 0.2366, 0.1518, 0.7493], ["Hf", 0.8288, 0.8308, 0.4898], ["O", 0.1184, 0.3441, 0.8981], ["O", 0.9272, 0.9631, 0.2348], ["O", 0.9862, 0.9257, 0.4686], ["O", 0.5782, 0.5443, 0.6232], ["O", 0.7736, 0.6257, 0.7618], ["O", 0.2895, 0.5496, 0.2353], ["O", 0.8816, 0.3243, 0.0334], ["Ge", 0.2007, 0.2138, 0.8888], ["Hf", 0.392, 0.213, 0.6947], ["Hf", 0.9488, 0.1309, 0.3166], ["O", 0.9445, 0.7653, 0.6344], ["O", 0.189, 0.7872, 0.6407], ["O", 0.9515, 0.5115, 0.6402], ["O", 0.0859, 0.1859, 0.4038], ["O", 0.6612, 0.2911, 0.2123], ["O", 0.1956, 0.0078, 0.5357], ["O", 0.8176, 0.4977, 0.1515], ["O", 0.0196, 0.1061, 0.6228], ["O", 0.9121, 0.7424, 0.357], ["O", 0.8756, 0.7765, 0.0692], ["Hf", 0.5033, 0.1969, 0.2503], ["Ge", 0.4814, 0.9442, 0.0796], ["Ge", 0.8477, 0.9208, 0.1077], ["Hf", 0.0699, 0.9154, 0.6372], ["O", 0.2001, 0.686, 0.953], ["O", 0.1819, 0.5242, 0.7271], ["O", 0.155, 0.9961, 0.2645], ["O", 0.7464, 0.48, 0.3986], ["O", 0.3618, 0.6358, 0.5518], ["O", 0.3469, 0.2881, 0.8614], ["Ge", 0.669, 0.6643, 0.6549], ["Ge", 0.284, 0.766, 0.5264], ["O", 0.7598, 0.1002, 0.8148], ["O", 0.7927, 0.1233, 0.4061], ["Ge", 0.4296, 0.5445, 0.6518], ["O", 0.7603, 0.9724, 0.5861], ["Hf", 0.8185, 0.5958, 0.2986], ["Hf", 0.061, 0.8609, 0.3153], ["O", 0.8879, 0.2973, 0.2873], ["O", 0.8658, 0.2887, 0.5389], ["O", 0.1742, 0.3442, 0.184], ["O", 0.8986, 0.2776, 0.7631]]}, "structure_after_r2scan": {"lattice_angstrom": [[11.685, 0.062, -0.068], [0.062, 11.325, 0.262], [-0.068, 0.262, 11.237]], "sites_fractional": [["O", 0.5891, 0.2226, 0.4098], ["Ge", 0.2992, 0.429, 0.156], ["Hf", 0.1933, 0.1581, 0.2083], ["O", 0.417, 0.3359, 0.1654], ["Ge", 0.2069, 0.4475, 0.6049], ["Ge", 0.6388, 0.2127, 0.784], ["O", 0.8881, 0.0238, 0.991], ["O", 0.4223, 0.562, 0.8066], ["O", 0.0883, 0.728, 0.198], ["O", 0.4996, 0.0941, 0.1048], ["O", 0.6889, 0.8984, 0.3862], ["O", 0.5978, 0.778, 0.7016], ["O", 0.5103, 0.0318, 0.3525], ["Hf", 0.7441, 0.3053, 0.3975], ["O", 0.1113, 0.321, 0.6154], ["Hf", 0.4528, 0.4248, 0.9162], ["Ge", 0.0196, 0.9872, 0.8882], ["Hf", 0.0291, 0.7087, 0.0313], ["Ge", 0.64, 0.8434, 0.2474], ["Ge", 0.1531, 0.1617, 0.5505], ["O", 0.3564, 0.4033, 0.63], ["O", 0.1644, 0.7375, 0.4128], ["O", 0.2341, 0.1523, 0.0417], ["O", 0.3751, 0.8652, 0.7761], ["O", 0.5593, 0.9154, 0.9345], ["Ge", 0.9198, 0.6348, 0.7215], ["Hf", 0.7145, 0.3815, 0.0732], ["O", 0.933, 0.9687, 0.759], ["O", 0.4967, 0.019, 0.5855], ["Hf", 0.3652, 0.032, 0.4604], ["O", 0.7057, 0.9452, 0.1436], ["O", 0.6824, 0.204, 0.6253], ["O", 0.7016, 0.2713, 0.9235], ["O", 0.7448, 0.6859, 0.5248], ["O", 0.0558, 0.5272, 0.0599], ["Hf", 0.8737, 0.1996, 0.9166], ["O", 0.303, 0.4781, 0.0034], ["Hf", 0.5266, 0.9223, 0.7621], ["Hf", 0.1446, 0.5872, 0.3164], ["O", 0.3382, 0.9186, 0.0228], ["O", 0.0781, 0.8804, 0.9916], ["O", 0.3583, 0.8586, 0.4609], ["O", 0.5313, 0.3348, 0.7745], ["Hf", 0.2539, 0.8481, 0.8961], ["Hf", 0.8428, 0.1142, 0.6428], ["O", 0.18, 0.4932, 0.4627], ["O", 0.6921, 0.7009, 0.2496], ["O", 0.503, 0.8499, 0.1862], ["O", 0.3358, 0.1527, 0.3131], ["Hf", 0.1529, 0.5186, 0.9021], ["O", 0.308, 0.1904, 0.5537], ["O", 0.5167, 0.1134, 0.787], ["O", 0.1446, 0.9514, 0.7964], ["O", 0.0232, 0.1935, 0.1767], ["O", 0.9967, 0.6296, 0.8559], ["Hf", 0.9866, 0.3833, 0.1654], ["O", 0.0464, 0.139, 0.9039], ["Ge", 0.9601, 0.3614, 0.6364], ["Hf", 0.6334, 0.0542, 0.4763], ["O", 0.9922, 0.511, 0.2952], ["O", 0.5826, 0.4695, 0.0111], ["O", 0.234, 0.1603, 0.763], ["Hf", 0.8286, 0.8317, 0.4898], ["O", 0.1168, 0.3493, 0.9072], ["O", 0.9217, 0.9695, 0.2359], ["O", 0.9824, 0.9329, 0.4642], ["O", 0.5748, 0.5415, 0.6152], ["O", 0.7758, 0.6087, 0.7579], ["O", 0.2885, 0.5539, 0.2368], ["O", 0.8825, 0.3249, 0.0315], ["Ge", 0.194, 0.216, 0.9024], ["Hf", 0.3879, 0.2259, 0.7187], ["Hf", 0.9551, 0.128, 0.3309], ["O", 0.9404, 0.7672, 0.6351], ["O", 0.1811, 0.7839, 0.6473], ["O", 0.962, 0.5143, 0.6343], ["O", 0.1012, 0.1918, 0.4009], ["O", 0.6585, 0.2864, 0.2091], ["O", 0.1978, 0.006, 0.5407], ["O", 0.8197, 0.4972, 0.1513], ["O", 0.0209, 0.1093, 0.613], ["O", 0.9085, 0.7436, 0.3573], ["O", 0.8789, 0.7807, 0.0722], ["Hf", 0.5011, 0.1919, 0.2446], ["Ge", 0.481, 0.9494, 0.0604], ["Ge", 0.8471, 0.9251, 0.107], ["Hf", 0.0659, 0.9177, 0.6358], ["O", 0.1946, 0.6904, 0.9482], ["O", 0.1847, 0.5265, 0.7283], ["O", 0.1439, 0.9972, 0.2722], ["O", 0.7448, 0.4758, 0.3982], ["O", 0.3505, 0.6288, 0.5563], ["O", 0.3434, 0.2904, 0.8783], ["Ge", 0.6683, 0.655, 0.6532], ["Ge", 0.2695, 0.7583, 0.5298], ["O", 0.7612, 0.1081, 0.807], ["O", 0.8031, 0.121, 0.4317], ["Ge", 0.4326, 0.5417, 0.6559], ["O", 0.7587, 0.9656, 0.5928], ["Hf", 0.8202, 0.5939, 0.2984], ["Hf", 0.054, 0.857, 0.314], ["O", 0.8799, 0.2896, 0.2893], ["O", 0.877, 0.294, 0.5331], ["O", 0.1723, 0.3516, 0.1951], ["O", 0.9065, 0.2787, 0.7577]]}, "run_times": ["r²SCAN and HSE06 on the channel's crystal in our DFT code (4 atoms): 11 s on 16 vCPUs (Intel Xeon).", "melt, quench and vibrations of the glass with PET-MAD, 6 runs (105 atoms): 2,201 to 2,334 s each on 4 vCPUs (AMD EPYC).", "r²SCAN relaxation of the glass in our DFT code, 6 runs (105 atoms): 218 to 777 s each on 16 vCPUs (AMD EPYC, Intel Xeon).", "levels of the glass in our DFT code, once with HSE06 and twice with dielectric-dependent PBE0, 6 runs (105 atoms): 454 to 1,635 s each on 16 vCPUs (AMD EPYC, Intel Xeon).", "melt and quench of the insulator on the channel with PET-MAD, 10 runs (288 atoms): 1,065 to 1,591 s each on 16 vCPUs (AMD EPYC).", "r²SCAN relaxation of the stack in our DFT code, 10 runs (378 atoms): 314 to 1,079 s each on 16 vCPUs (AMD EPYC, Intel Xeon)."]}